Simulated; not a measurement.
{"formula": "YMnGaO5", "space_group": "Pbam", "property": "electronic permittivity and Born charges", "method": {"name": "HSE06 perturbation theory, with the ions held, on the structure from r²SCAN+U (U = 1.7 eV on Mn), in its magnetic order", "program": "dft", "known_error": "In our tests of HSE06 on 15 magnetic insulators, beside four in which it gave no value or didn't finish, the electronic permittivity was typically 6% from the measured one, and no crystal's mean error was much over 10%, except in two compounds of Eu, whose values were 20 and 51% too high."}, "notes": ["The indices and the reflectance, at normal incidence, hold well below the gap and above the vibrations, and the polarisability is by Clausius and Mossotti's relation. A single permittivity is a mean over directions, and the single index and the reflectance follow from the mean electronic permittivity. The principal indices are listed lowest first, and the birefringence is their spread.", "Tensors have x along a and y in the plane of a and b, and a Born tensor is that of the atom at its site's listed position, with a row for each direction of the field. An element's sites are numbered in the structure's order.", "The structure's stability wasn't tested in HSE06.", "The remaining notes are on the crystal's structure and ground state.", "In our tests on oxides, the gap in r²SCAN with a U missed measured ones by 0.5 eV on average, and was about as often too wide as too narrow.", "r²SCAN+U can choose the wrong magnetic order, or give one to a crystal that really has none."], "caution": "The crystal's structure or ground state is in some doubt; see the notes after the results.", "structure": {"cell": {"a": 7.269, "b": 8.466, "c": 5.672}, "sites": [["Y", "4g", 0.1339, 0.3311, 0], ["Mn", "4e", 0, 0, 0.2516], ["Ga", "4h", 0.1081, 0.646, 0.5], ["O", "4f", 0, 0.5, 0.2719], ["O", "4g", 0.1604, 0.057, 0], ["O", "4h", 0.1508, 0.0697, 0.5], ["O", "8i", 0.106, 0.7948, 0.2438]], "relaxed_in": "r²SCAN+U (U = 1.7 eV on Mn)", "starting_structure": "a calculated one from the Materials Project"}, "values": {"electronic_permittivity": 4.7, "refractive_index": 2.17, "principal_refractive_indices": [2.026, 2.21, 2.261], "birefringence": 0.235, "reflectance_below_the_gap": 0.136, "electronic_polarisability_Å3_per_formula_unit": 11.5, "electronic_permittivity_tensor": [[4.11, 0, 0], [0, 4.88, 0], [0, 0, 5.11]], "born_charges_e": [{"site": "Y", "mean": 3.79, "tensor": [[4.12, 0.48, 0], [0.72, 3.88, 0], [0, 0, 3.37]]}, {"site": "Mn", "mean": 4.06, "tensor": [[2.58, -0.55, 0], [-0.47, 3.84, 0], [0, 0, 5.76]]}, {"site": "Ga", "mean": 3.43, "tensor": [[3.04, -0.29, 0], [-0.03, 3.97, 0], [0, 0, 3.28]]}, {"site": "O1", "mean": -2.36, "tensor": [[-1.86, 0.1, 0], [-0.02, -2.66, 0], [0, 0, -2.57]]}, {"site": "O2", "mean": -2.17, "tensor": [[-1.73, -0.17, 0], [-0.19, -1.82, 0], [0, 0, -2.97]]}, {"site": "O3", "mean": -2.3, "tensor": [[-2.44, -0.77, 0], [-0.84, -1.27, 0], [0, 0, -3.19]]}, {"site": "O4", "mean": -2.22, "tensor": [[-1.86, 0.52, -0.01], [0.47, -2.97, 0.24], [0.12, 0.19, -1.84]]}]}, "ground_state": {"method": "r²SCAN+U", "program": "dft", "energy_above_hull_meV_per_atom": 0, "magnetic_order": "ferromagnetic", "kind_of_order_is_decided_in_this_method": false}, "notes_on_the_results": {"notes": ["The remaining notes are on the crystal's structure and ground state.", "The magnetic order is undecided, since the lowest states are too close to rank with confidence.", "The gap depends on the order: in r²SCAN+U and on the same k-points, another state, with opposed spins and no net moment, has a gap that is 0.26 eV wider."]}, "run_times": {"this_property": ["HSE06 single point (32 atoms, 3×3×3 k-mesh, spin-polarised): 55 s on 16 vCPUs (AMD EPYC).", "HSE06 DFPT permittivity and Born charges with their ground state (32 atoms, 3×3×3 k-mesh, further k-points of its own for the field's response, spin-polarised): 8.1 min on 32 vCPUs (AMD EPYC).", "Together these used 4.6 vCPU-hours."]}}